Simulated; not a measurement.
{"fragment": "NCHCHN", "formula": "C2H2N2", "face": "NiAl(110)", "about": "Part of a network of reactions for the thermal atomic layer deposition of NiAl on itself. The slab was cut from the crystal at rev-vdW-DF2's lattice (a = 2.881 Å), and is 6.2 Å thick, with its lowest 50% of atoms held and Al and Ni outermost. In rev-vdW-DF2 it had the lowest surface energy of 8 endings of 5 low-index faces that aren't polar, each in its smallest cell, at chemical potentials midway between those of the film's equilibria with its two neighbouring solids. In rev-vdW-DF2's tests of this slab with Cl, CO and an adatom, a finer k-mesh than the energies' moved an energy of adsorption by up to 0.02 eV (1.2%), a wider cell (where the site was the same) by 0.01 eV (1.1%), and more held layers by 0.04 eV (2.9%), where the percentages are of those energies' mean size.", "method": "Plane-wave PAW DFT. rev-vdW-DF2 made the structures and vibrations, from starts that learned potentials proposed, and r²SCAN+rVV10, optB88-vdW and RPBE are single points on those structures. optB88-vdW is close kin to rev-vdW-DF2, so their agreement shows little, and RPBE has no dispersion, so it binds large fragments too weakly. A star marks what is adsorbed. Each fragment is alone in its cell on a clean face, where a film that grows is crowded and rough. Energies are electronic, with no zero-point energy unless they say so. The slab is Al32Ni32, with its lowest 32 atoms held, in a cell of 0.94 nm² by 22.5 Å, with a dipole correction. Its k-mesh is 2×2 shifted for structures and 3×3 for energies, which are extrapolated from a Gaussian smearing of 0.2 eV. Each energy had a search for lower electronic states. rev-vdW-DF2's also tested for a magnet, and the other methods have spin only where it found one. Free molecules and solids were relaxed in rev-vdW-DF2 too, in cells and meshes of their own, and each method has one cutoff for them and the slab. Atoms count as bonded within 1.22 times the sum of their covalent radii plus 0.1 Å, and hollows of different stacking aren't told apart. Wavenumbers are with the slab held still, so by the reduced mass the stretch of a bond to one of its atoms is too low, by up to about half where that atom is much the lighter.", "search": "The learned potential PET-MAD relaxed 112 starts, which were made by docking it at random sites. It then tried 64 changes to the lowest. Another learned potential relaxed 144 more starts. DFT relaxed 4 of the proposed structures.", "known_errors": ["Against 9 binding energies of H, O and small molecules on Ru, Rh and Ir, derived from measurements, the mean absolute error was 0.33 eV (29% of the mean size) in rev-vdW-DF2, 0.49 (43%) in r²SCAN+rVV10, 0.33 (29%) in optB88-vdW and 0.29 (25%) in RPBE. In rev-vdW-DF2, all of them were too strong. RPBE's error is mostly that of NH₃ and two alkanes, which it binds too weakly or not at all. In rev-vdW-DF2, 7 differences between them of over 0.2 eV (0.61 on average) were 25% off, and 100% had the right sign. So rev-vdW-DF2 missed our pass mark (0.2 eV and 25%, with differences under 50% off and 85% right in sign). Trends between faces are barely tested. No measured case had a halogen, a precursor or a large ligand, or was on Mo or a compound.", "A random 75 early fragments were searched again, about three times as hard and from another seed. In rev-vdW-DF2 that found a state over 0.1 eV lower (3% of a mean formation energy) in 6 of them, by at most 0.8 eV. The larger ones among them had had about 50 to 65 starts on PET-MAD, where later ones have 112."], "first_starts_that_became_something_else_on_PET-MAD": {"NCHCN* + H*": 6, "cyclo[CHCHNN]*": 3, "cyclo[CH(N)CHN]*": 2}, "formation_energy_eV": {"reaction": "2 NH3(g) + 2 CH4(g) → NCHCHN* + 6 H2(g)", "rev-vdW-DF2": 2.73, "r²SCAN+rVV10": 3.17, "optB88-vdW": 2.49, "RPBE": 4.2, "range": "1.71 eV, 54% of their mean size (0.68 eV without RPBE)", "signs": "agree"}, "in_rev-vdW-DF2": {"bonded": "N to 2 Al and 1 Ni (×2)", "bonds_to_the_slab_Å": {"N1–Al(s)": [1.91, 1.93], "N1–Ni(s)": [2.03], "N6–Al(s)": [1.91, 1.93], "N6–Ni(s)": [2.03]}, "own_bonds_Å": {"N1–C2": 1.38, "C2–H3": 1.09, "C2–C4": 1.39, "C4–H5": 1.09, "C4–N6": 1.38}, "bader_charge_e": -2.49, "bader_charges_e": {"N1": -1.69, "C2": 0.4, "H3": 0.04, "C4": 0.4, "H5": 0.04, "N6": -1.69}, "work_function_eV": {"clean": 4.89, "with_it": 4.43}, "d_band_centre_of_the_bonded_atoms_when_clean_eV": -1.53, "largest_move_of_a_slab_atom_Å": 0.18, "wavenumbers_cm-1": "115 261 270 326 359 413 505 590 725 833 852 1055 1137 1160 1347 1374 3034 3053", "poses_and_their_eV_above_it_on_the_structures_mesh": [["N to 2 Al and 1 Ni (×2)", 0.0], ["N to 2 Al and 1 Ni (×2); C to 1 Ni (×2)", 0.06], ["N to 2 Al and 1 Ni (×2)", 0.09], ["N to 2 Al and 1 Ni; N to 1 Al and 2 Ni", 0.33]], "structure_Å": "N1 0.00 0.00 1.14; C2 -0.66 -0.33 2.31; H3 -0.56 0.30 3.20; C4 -1.46 -1.46 2.31; H5 -2.03 -1.76 3.20; N6 -1.55 -2.19 1.14; Al(s) -0.20 -1.50 -0.05; Al(s) 1.38 0.90 0.18; Ni(s) -1.19 1.01 -0.17; Al(s) -1.94 -3.80 0.18; Ni(s) -2.90 -1.41 -0.17"}, "run_times": ["a search for a fragment's poses with the learned potential PET-MAD (70 atoms): 395 s on 16 vCPUs (AMD EPYC).", "relaxations with a learned potential, and not DFT (70 atoms): 17 s on one shared H100.", "rev-vdW-DF2 relaxation of a slab, 5 runs (64 to 70 atoms): 23 to 115 s each on 16 vCPUs (AMD EPYC, Intel Xeon).", "rev-vdW-DF2 single point on a slab, with a search for lower electronic states, 4 runs (64 to 70 atoms): 11 to 274 s each on 16 vCPUs (AMD EPYC).", "r²SCAN+rVV10 single point on a slab, with a search for lower electronic states, 2 runs (64 to 70 atoms): 71 to 121 s each on 16 vCPUs (AMD EPYC).", "optB88-vdW single point on a slab, with a search for lower electronic states, 2 runs (64 to 70 atoms): 18 to 41 s each on 16 vCPUs (AMD EPYC).", "RPBE single point on a slab, with a search for lower electronic states, 2 runs (64 to 70 atoms): 17 to 30 s each on 16 vCPUs (AMD EPYC).", "rev-vdW-DF2 force constants of an adsorbate by finite differences in the DFT code (70 atoms): 440 s on 16 vCPUs (AMD EPYC)."]}